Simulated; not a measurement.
{"subject": "A step of wet etching: the Si–H bond of SiH₃–H, attacked in water by F⁻, with 3 further water molecules", "context": "The molecule can be a dissolved product of etching. The etchant is met in ammonium fluoride and buffered HF. Clusters and etchants are crossed systematically, so this needn't be a workable etch, and one step's rate isn't a film's etch rate.", "cluster_smiles": "[SiH3:1][H:2]", "etchant_smiles": "[F-:3]", "numbered_atoms": "1 is the centre, 2 leaves it, and 3 or an atom like it attacks. Protons on N, O, S and halogens are free to move, so the names are of the starting forms.", "total_charge": -1, "method": {"search": "A learned potential (OrbMol-v2), with a correction for the solvent that we fitted to DFT, searched at random for the complexes, intermediates and saddles, with protons passing directly or by way of the other molecules. It kept only paths on which the named etchant breaks the named bond, though a water may bind the centre too, and which leave the cluster's other bonds whole. So an attack by another of the molecules, on another bond or on a capping group may be faster. Most of that search ran on a quicker network that we taught to copy the potential, which then refined the lowest. All structures are closed shells, so no path by way of radicals, or of the solid's own electrons and holes, was searched.", "structures_and_vibrations": "B3LYP-D4 in PySCF, in a C-PCM continuum of water with SMD's radii (but at least 2 Å for metals), then converged the lowest candidates, followed each saddle downhill to both its ends by relaxations in short steps, and gave the vibrations, by differences of its forces. Its basis is def2-SVP on H to F, and def2-TZVP on heavier atoms without the main groups' f functions, with diffuse functions on N, chalcogens and halogens. Every structure, vibration and energy here is from DFT or beyond. ", "energies": "Final energies are single points by PySCF, in the def2-TZVPD basis with density fitting, in SMD's continuum of water at 25 °C, with SMD18's radii for Br and I and at least 2 Å for each metal. Elements past Kr have def2's scalar-relativistic core potentials, and there is no other relativity, no spin–orbit coupling and no counterpoise correction. The second continuum is C-PCM, with 1.2 times the van der Waals radii (1.32 Å for H, and at least 2.4 Å for metals) and no surface tensions. The values in a vacuum are on the same structures. There most ions with two or more negative charges don't bind their last electrons, which only the basis holds in. CCSD(T) is a composite estimate of its basis limit in a vacuum, with ωB97M-V's solvation energy added: Hartree–Fock in quadruple zeta, MP2's correlation extrapolated from triple and quadruple zeta (both by PySCF), and Psi4's DLPNO-CCSD(T) less its local MP2 in triple zeta, with its normal cut-offs, but for a tight one on pairs and looser ones on triples. The bases are jun-cc-pV(n+d)Z for H, B to F and Al to Cl, cc-pwCVnZ for the d block, and aug-cc-pwCVnZ less its highest diffuse shell for the heavier p block, with core potentials from Cu on. The d block's outer cores and the heavier p block's d shells are correlated, and other cores are frozen. On 14 small reactions of ours, the local approximation was 0.014 eV (0.6% of their mean size) from canonical CCSD(T) on average, and at most 0.04 eV (3%), and bound every complex a little too weakly.", "charges_and_bond_orders": "Charges, Wiberg's bond orders (both in intrinsic atomic orbitals) and frontier levels are ωB97M-V's in SMD. Atoms are numbered by their lines in that point's own structure, and angles are in degrees.", "free_energies": "A free energy adds to each method's energy the zero-point and thermal terms of a rigid rotor and harmonic oscillator, with Grimme's free-rotor entropy for soft modes, at 1 mol/L. Each state is the lowest arrangement that was found for it, with no symmetry number or entropy of conformers, so values are for one bond. Changes of conformer and of hydrogen bonds, the moves of protons away from an intermediate's centre or within the reactants' and products' complexes, and a metal's uptake of water are all taken to be fast.", "barriers_and_rates": "The barrier is the largest rise in free energy along the path, from the separate reactants, their complex, or any intermediate that is reached before that rise's top. B3LYP-D4, with estimated thermal terms, judges which minima off the path are so reached. But where such a minimum seemed deep enough to raise the barrier, and its way in lay within about 30 kJ/mol of that top, ωB97M-V at 25 °C settles it for all methods. Every method's barrier is along the path that is lowest by ωB97M-V, which needn't be its own lowest. Rates are Eyring's, with no tunnelling or recrossing. The continuum is that of pure water at 25 °C at every temperature, which is a rough stand-in for a hot or concentrated bath, and its own entropy is counted in the energy. Bringing molecules together costs a gas's entropy here, so a barrier from the separate reactants probably grows too fast with temperature, by roughly 15 kJ/mol in 100 K, and these rates give no reliable activation energy."}, "known_errors": "These calculations missed their check against measurements, in every method. On 31 measured rates of molecules in water, ωB97M-V's barriers are 13 kJ/mol (17%) off on average, which is over a hundredfold in rate. It orders 49 of 53 clearly different pairs of molecules' rates rightly, but its differences are about as far off as the measured ones are large. Against 19 etch rates of Si, Ge and their compounds, each taken as one site's barrier, it's 27 kJ/mol (30%) off, and orders only 16 of 21 clear pairs rightly, so it doesn't predict selectivities. Its 22 activation energies are 30 kJ/mol (51%) too low on average. No molecule tested an oxidation, fluoride's attack on Si, or any bond of Si or Ge but Si–O, and nothing tested HfO₂, ZrO₂, a low-k film or any III–V compound but AlN. For Si–Si and Si–H bonds, ωB97M-V's barriers are 4 kJ/mol (5%) off on average against five etch rates of silicon, in baths with no oxidant. In our own tests, three new searches in place of the one, with an earlier and less thorough way of following them up, moved 102 barriers by 4 kJ/mol (6%) on average, 13 of them by over 10, and by at most 26. Converging and vibrating the structures again in a triple-zeta basis on every atom moved 21 smaller cases' barriers by 1.2 kJ/mol (1.4%) on average, and by at most 4. The forces leave out the grid's response. Adding it, on a finer grid, moved 34 structures' free energies by 0.3 kJ/mol on average (0.4% of a typical barrier), and by at most 3.", "separate_reactants": {"about": "The zero of every level is the cluster alone at 1 mol/L, and the etchant together with its waters at 1 mol/L, each in the continuum.", "cluster": {"centre": "Si1", "centre's_charge": 0.59, "centre's_neighbours": [{"atoms": "Si1–H2", "group": "H, which leaves", "length_ang": 1.484, "bond_order": 0.97, "charge": -0.15}, {"atoms": "Si1–H3", "group": "H", "length_ang": 1.484, "bond_order": 0.97, "charge": -0.15, "angle_from_the_leaving_atom": 109}, {"atoms": "Si1–H4", "group": "H", "length_ang": 1.484, "bond_order": 0.97, "charge": -0.15, "angle_from_the_leaving_atom": 109}, {"atoms": "Si1–H5", "group": "H", "length_ang": 1.484, "bond_order": 0.97, "charge": -0.15, "angle_from_the_leaving_atom": 109}], "highest_filled_eV": -12.002, "lowest_empty_eV": 1.336}, "etchant_with_its_waters": {"molecules": "F⁻ + 3 H₂O", "highest_filled_eV": -11.043, "imaginary_modes_counted_as_real_per_cm": ["44i"]}}, "mechanism": "associative: the centre takes a new group, and the bond breaks afterwards", "lowest_path_found": [{"point": "the reactants' complex", "molecules": "SiH₄ + F⁻ + 3 H₂O", "free_energy_at_25_C_kJ_per_mol": {"ωB97M-V": 27.0, "PBE0-D3(BJ)": 27.3, "r²SCAN-D4": 25.9, "LC-ωPBE-D3(BJ)": 27.8, "CCSD(T)": 28.2, "ωB97M-V in C-PCM": 31.7}, "energy_without_thermal_terms_by_ωB97M-V_kJ_per_mol": -14.3, "centre": "Si1", "centre's_charge": 0.57, "centre's_neighbours": [{"atoms": "Si1–H2", "group": "H, which leaves", "length_ang": 1.482, "bond_order": 0.96, "charge": -0.15}, {"atoms": "Si1–H7", "group": "H", "length_ang": 1.482, "bond_order": 0.96, "charge": -0.15, "angle_from_the_leaving_atom": 110}, {"atoms": "Si1–H8", "group": "H", "length_ang": 1.482, "bond_order": 0.96, "charge": -0.15, "angle_from_the_leaving_atom": 110}, {"atoms": "Si1–H9", "group": "H", "length_ang": 1.487, "bond_order": 0.95, "charge": -0.15, "angle_from_the_leaving_atom": 109}]}, {"point": "saddle 1", "what": "Between the two ends of its descents, Si1–F3 forms.", "unstable_mode_per_cm": "76i", "that_mode_mostly_changes": ["Si1–F3"], "free_energy_at_25_C_kJ_per_mol": {"ωB97M-V": 63.4, "PBE0-D3(BJ)": 64.3, "r²SCAN-D4": 63.0, "LC-ωPBE-D3(BJ)": 67.1, "CCSD(T)": 70.5, "ωB97M-V in C-PCM": 59.6}, "energy_without_thermal_terms_by_ωB97M-V_kJ_per_mol": 11.1, "centre": "Si1", "centre's_charge": 0.62, "centre's_neighbours": [{"atoms": "Si1–H2", "group": "H, which leaves", "length_ang": 1.48, "bond_order": 0.95, "charge": -0.17}, {"atoms": "Si1–F3", "group": "F", "length_ang": 2.373, "bond_order": 0.12, "charge": -0.77, "hydrogen_bonds_accepted": 1, "angle_from_the_leaving_atom": 78}, {"atoms": "Si1–H7", "group": "H", "length_ang": 1.481, "bond_order": 0.95, "charge": -0.16, "angle_from_the_leaving_atom": 116}, {"atoms": "Si1–H8", "group": "H", "length_ang": 1.513, "bond_order": 0.89, "charge": -0.23, "angle_from_the_leaving_atom": 102}, {"atoms": "Si1–H9", "group": "H", "length_ang": 1.481, "bond_order": 0.94, "charge": -0.17, "angle_from_the_leaving_atom": 116}]}, {"point": "intermediate 1", "what": "an adduct", "molecules": "SiH₄F⁻ + 3 H₂O", "free_energy_at_25_C_kJ_per_mol": {"ωB97M-V": 54.2, "PBE0-D3(BJ)": 55.8, "r²SCAN-D4": 53.2, "LC-ωPBE-D3(BJ)": 60.7, "CCSD(T)": 59.8, "ωB97M-V in C-PCM": 47.8}, "energy_without_thermal_terms_by_ωB97M-V_kJ_per_mol": -5.2, "centre": "Si1", "centre's_charge": 0.69, "centre's_neighbours": [{"atoms": "Si1–H2", "group": "H, which leaves", "length_ang": 1.569, "bond_order": 0.78, "charge": -0.29}, {"atoms": "Si1–F3", "group": "F", "length_ang": 1.902, "bond_order": 0.28, "charge": -0.7, "hydrogen_bonds_accepted": 1, "angle_from_the_leaving_atom": 178}, {"atoms": "Si1–H7", "group": "H", "length_ang": 1.492, "bond_order": 0.92, "charge": -0.19, "angle_from_the_leaving_atom": 94}, {"atoms": "Si1–H8", "group": "H", "length_ang": 1.492, "bond_order": 0.91, "charge": -0.2, "angle_from_the_leaving_atom": 93}, {"atoms": "Si1–H9", "group": "H", "length_ang": 1.492, "bond_order": 0.91, "charge": -0.2, "angle_from_the_leaving_atom": 93}]}, {"point": "saddle 2", "what": "Between the two ends of its descents, Si1–H2 breaks and H13 moves from O5 to H2.", "unstable_mode_per_cm": "619i", "that_mode_mostly_changes": ["O5–H13", "Si1–H2", "H2–H13"], "free_energy_at_25_C_kJ_per_mol": {"ωB97M-V": 108.2, "PBE0-D3(BJ)": 100.2, "r²SCAN-D4": 90.8, "LC-ωPBE-D3(BJ)": 112.1, "CCSD(T)": 115.3, "ωB97M-V in C-PCM": 101.9}, "energy_without_thermal_terms_by_ωB97M-V_kJ_per_mol": 64.0, "centre": "Si1", "centre's_charge": 0.98, "centre's_neighbours": [{"atoms": "Si1–H2", "group": "H₂, which leaves", "length_ang": 1.996, "bond_order": 0.23, "charge": -0.23}, {"atoms": "Si1–F3", "group": "F", "length_ang": 1.682, "bond_order": 0.5, "charge": -0.65, "hydrogen_bonds_accepted": 0, "angle_from_the_leaving_atom": 177}, {"atoms": "Si1–H7", "group": "H", "length_ang": 1.476, "bond_order": 0.92, "charge": -0.18, "angle_from_the_leaving_atom": 82}, {"atoms": "Si1–H8", "group": "H", "length_ang": 1.478, "bond_order": 0.91, "charge": -0.18, "angle_from_the_leaving_atom": 77}, {"atoms": "Si1–H9", "group": "H", "length_ang": 1.476, "bond_order": 0.92, "charge": -0.18, "angle_from_the_leaving_atom": 81}], "other_changing_bonds": [{"atoms": "H2–H13", "length_ang": 0.92, "bond_order": 0.57}, {"atoms": "O5–H13", "length_ang": 1.388, "bond_order": 0.29}], "other_imaginary_modes_counted_as_real_per_cm": ["39i"]}, {"point": "the products' complex", "molecules": "SiH₄OF⁻ + H₂ + 2 H₂O", "free_energy_at_25_C_kJ_per_mol": {"ωB97M-V": -20.9, "PBE0-D3(BJ)": -10.5, "r²SCAN-D4": -20.1, "LC-ωPBE-D3(BJ)": -13.2, "CCSD(T)": -19.3, "ωB97M-V in C-PCM": -27.7}, "energy_without_thermal_terms_by_ωB97M-V_kJ_per_mol": -62.1, "centre": "Si1", "centre's_charge": 1.07, "centre's_neighbours": [{"atoms": "Si1–H2", "group": "H₂, which leaves", "length_ang": 5.663, "bond_order": 0, "charge": 0.0}, {"atoms": "Si1–F3", "group": "F", "length_ang": 1.784, "bond_order": 0.41, "charge": -0.71, "hydrogen_bonds_accepted": 0}, {"atoms": "Si1–O5", "group": "OH", "length_ang": 1.842, "bond_order": 0.48, "charge": -0.88, "hydrogen_bonds_accepted": 2}, {"atoms": "Si1–H7", "group": "H", "length_ang": 1.493, "bond_order": 0.88, "charge": -0.23}, {"atoms": "Si1–H8", "group": "H", "length_ang": 1.489, "bond_order": 0.89, "charge": -0.23}, {"atoms": "Si1–H9", "group": "H", "length_ang": 1.493, "bond_order": 0.88, "charge": -0.23}], "imaginary_modes_counted_as_real_per_cm": ["48i"]}], "barrier": {"at_25_C_kJ_per_mol": {"ωB97M-V": 108.2, "PBE0-D3(BJ)": 100.2, "r²SCAN-D4": 90.8, "LC-ωPBE-D3(BJ)": 112.1, "CCSD(T)": 115.3, "ωB97M-V in C-PCM": 101.9}, "range_over_the_methods_kJ_per_mol": 24.5, "that_range_as_percent_of_ωB97M-V's_barrier": 23, "by_ωB97M-V_it_runs": "from the separate reactants to saddle 2", "its_parts_by_ωB97M-V_kJ_per_mol": {"energy_in_a_vacuum": 13.3, "the_continuum": 50.8, "zero_point_energy": 1.5, "thermal_enthalpy": -2.6, "minus_T_times_entropy": 45.3}, "the_same_rise_by_the_structures'_B3LYP-D4_kJ_per_mol": 117.7}, "rates": [{"celsius": 25, "barrier_by_ωB97M-V_kJ_per_mol": 108.2, "log10_of_the_rate_per_second_with_1_mol_per_L_of_etchant": {"ωB97M-V": -6.2, "PBE0-D3(BJ)": -4.8, "r²SCAN-D4": -3.1, "LC-ωPBE-D3(BJ)": -6.9, "CCSD(T)": -7.4, "ωB97M-V in C-PCM": -5.1}, "log10_of_the_dilute_rate_constant_from_the_separate_reactants_by_ωB97M-V_L_per_mol_s": -6.2}, {"celsius": 80, "barrier_by_ωB97M-V_kJ_per_mol": 116.6, "log10_of_the_rate_per_second_with_1_mol_per_L_of_etchant": {"ωB97M-V": -4.4, "PBE0-D3(BJ)": -3.2, "r²SCAN-D4": -1.8, "LC-ωPBE-D3(BJ)": -5.0, "CCSD(T)": -5.4, "ωB97M-V in C-PCM": -3.4}}], "net_reaction": {"about": "That bond's reaction with the neutral reagent, between separate molecules in the continuum with no explicit water, each at 1 mol/L but for water, which is pure. Against eight measured equilibria, ωB97M-V's net reactions are 28 kJ/mol (109%) too favourable for the four in which HF replaces a borate's OH, and 6 (47%) off on average for the rest. Against the NBS tables (Wagman et al., J. Phys. Chem. Ref. Data 11, Suppl. 2, 1982), ωB97M-V in SMD hydrates a lone HF 14 kJ/mol (43%) too weakly, and a water 4 kJ/mol (16%) too strongly, which by itself makes the side with HF too high.", "smiles": "F + [SiH4] >> F[SiH3] + [H][H]", "free_energy_at_25_C_kJ_per_mol": {"ωB97M-V": -87.5, "PBE0-D3(BJ)": -78.3, "r²SCAN-D4": -92.1, "LC-ωPBE-D3(BJ)": -82.3, "CCSD(T)": -87.3, "ωB97M-V in C-PCM": -92.0}, "energy_without_thermal_terms_by_ωB97M-V_kJ_per_mol": -84.5}, "starts_in_the_search": 10063, "series": ["Si–H, with H or SiH₃ on the centre, in which what changes is the number of SiH₃ groups on the centre", "Si–H, with H or GeH₃ on the centre, in which what changes is the number of GeH₃ groups on the centre", "Si–H, with H or OH on the centre, in which what changes is the number of OH groups on the centre", "Si–H, with H or F on the centre, in which what changes is the number of F groups on the centre", "Si–H, with H or NH₂ on the centre, in which what changes is the number of NH₂ groups on the centre", "Si–H, with H or CH₃ on the centre, in which what changes is the number of CH₃ groups on the centre", "SiH₃–H with each etchant"], "structures_ang": {"the separate cluster": ["Si 0.000 0.000 0.000", "H 0.096 1.354 0.601", "H 1.251 -0.303 -0.740", "H -0.196 -1.005 1.074", "H -1.151 -0.045 -0.936"], "the reactants' complex": ["Si -0.639 -1.574 0.880", "H -1.554 -1.250 -0.240", "F 0.507 1.143 -0.685", "O -1.975 1.863 -0.690", "O 1.788 1.598 1.512", "O 1.380 -0.545 -2.433", "H 0.721 -1.860 0.365", "H -0.596 -0.453 1.848", "H -1.149 -2.785 1.576", "H -2.486 1.045 -0.607", "H -1.020 1.564 -0.686", "H 1.283 1.156 2.210", "H 1.280 1.407 0.673", "H 1.040 0.092 -1.742", "H 1.420 -1.399 -1.979"], "saddle 1": ["Si -1.011 -1.749 0.013", "H -0.662 -1.156 1.324", "F 1.358 -1.898 0.000", "O 0.156 1.961 0.963", "O 2.283 0.381 0.418", "O -1.284 2.093 -1.388", "H -0.793 -3.209 -0.114", "H -2.521 -1.654 0.018", "H -0.660 -0.941 -1.178", "H -0.363 1.468 1.616", "H 0.942 1.378 0.774", "H 2.712 0.667 -0.402", "H 1.920 -0.556 0.224", "H -1.302 1.184 -1.722", "H -0.775 2.031 -0.543"], "intermediate 1": ["Si -0.135 0.659 -1.650", "H -1.671 0.982 -1.635", "F 1.722 0.250 -1.621", "O -0.287 -0.841 2.044", "O -2.555 0.344 0.911", "O 2.167 -0.747 0.782", "H 0.064 1.127 -3.052", "H 0.157 1.590 -0.521", "H -0.354 -0.794 -1.390", "H -0.459 -1.788 2.161", "H 0.584 -0.799 1.577", "H -2.322 0.585 -0.007", "H -1.737 -0.066 1.276", "H 2.063 -0.359 -0.125", "H 2.764 -0.143 1.249"], "saddle 2": ["Si -0.912 1.578 1.202", "H 0.854 0.654 1.299", "F -2.373 2.412 1.186", "O 2.065 -0.181 -2.416", "O 1.003 -1.112 -0.180", "O -1.476 -1.887 -0.694", "H -0.607 1.579 -0.242", "H -0.118 2.482 2.060", "H -1.361 0.305 1.799", "H 1.338 -0.192 -3.055", "H 1.545 -1.772 0.280", "H 1.669 -0.555 -1.570", "H 0.906 -0.054 0.713", "H -0.534 -1.614 -0.466", "H -1.998 -1.642 0.083"], "the products' complex": ["Si -1.928 0.317 -0.866", "H 2.640 -0.394 2.405", "F -3.652 0.637 -0.534", "O 0.816 -2.094 0.335", "O -0.133 -0.016 -1.106", "O 1.507 1.694 0.190", "H -1.853 1.584 -1.653", "H -1.662 0.311 0.600", "H -2.309 -0.935 -1.585", "H 0.470 -1.334 -0.208", "H 1.279 -1.671 1.073", "H 1.968 -0.252 2.737", "H 0.129 -0.098 -2.036", "H 0.907 1.068 -0.299", "H 1.822 1.181 0.949"]}, "run_times": ["search by a learned potential (OrbMol-v2) plus a model of solvation, 2 runs (10 to 15 atoms): 170 to 862 s each on 16 vCPUs (Intel Xeon).", "convergence of saddles, with the descents to their ends, by B3LYP-D4 in C-PCM water, in PySCF, 2 runs (15 atoms): 214 to 361 s each on 4 vCPUs (AMD EPYC, Intel Xeon).", "relaxation of the lowest candidates by B3LYP-D4 in C-PCM water, in PySCF, 8 runs (2 to 15 atoms): 12 to 239 s each on 4 vCPUs (AMD EPYC, Intel Xeon).", "vibrations by B3LYP-D4 in C-PCM water, in PySCF, 10 runs (2 to 15 atoms): 4 to 364 s each on 4 vCPUs (AMD EPYC, Intel Xeon).", "search by a learned potential (OrbMol-v2) plus a model of solvation, 4 runs (2 to 5 atoms): 11 to 16 s each on 4 vCPUs (AMD EPYC).", "def2-TZVPD single points in PySCF, in four functionals in SMD water, and in ωB97M-V also in C-PCM and a vacuum, 10 runs (2 to 15 atoms): 5 to 197 s each on 4 vCPUs (AMD EPYC, Intel Xeon)."]}